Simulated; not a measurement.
{"formula": "Pr3Mn4Sn4", "space_group": "Immm", "property": "magnetic ground state among collinear orders", "method": {"name": "r²SCAN", "program": "our DFT code", "known_error": "On metals of V to Ni other than oxides and halides in our tests, it told rightly whether a magnet has a net moment or is an antiferromagnet in 82 of 96, made strong magnets' net moments 14% too large on average, and gave moments to 13 of 22 that have no magnetic order. Its competing phases and elements may have used one too. Put on one zero, their energies agreed within 0.13 meV per atom in nine of ten, but about one magnetic run in fifty ended in another state."}, "notes": ["The moments are spins alone, and a site's is that within a sphere whose radius is about 0.4 of its atom's shortest bond.", "A label such as Pr2 counts that element's sites, in the structure's order.", "The values with spin–orbit coupling rest on a further run, with no atom moved and the spins started along c. All the others leave it out. That run, and the one without it on the same k-points, are VASP's in r²SCAN, since our DFT code can't add it with our PAW files that hold 4f electrons in the core. VASP's hold them there too.", "Pr is calculated as trivalent, with its 4f electrons held in the core, so their moment and levels are left out. Its PAW file is pslibrary's, regenerated with an added f projector that was set by agreement with VASP.", "Plain r²SCAN's moments in the antiferromagnetic metals that we tested were about right where the measured ones are large, but 1 to 2 μB too high where those are about 2 μB or less. Plain r²SCAN also gives moments, small or large, to many metals that have no magnetic order.", "The ground state's values with spin–orbit coupling are our DFT code's without it, plus the changes that VASP finds in r²SCAN, since our DFT code can't add it with our PAW files that hold 4f electrons in the core.", "r²SCAN's large moments on Mn made several metals' volumes over 5% too large in our tests."], "caution": "Some of these results are doubtful; see the notes after them.", "structure": {"cell": {"a": 4.642, "b": 7.534, "c": 15.182}, "sites": [["Pr", "2a", 0, 0, 0], ["Pr", "4j", 0.5, 0, 0.3742], ["Mn", "8l", 0, 0.3137, 0.3266], ["Sn", "4h", 0, 0.196, 0.5], ["Sn", "4i", 0, 0, 0.2177]], "relaxed_in": "r²SCAN", "starting_structure": "a calculated one from the Materials Project"}, "values": {"magnetic_order_without_4f_moments": "antiferromagnetic", "kind_of_order_is_decided_in_this_method": true, "net_moment_without_4f_moments_μB_per_formula_unit": 0.0, "site_moments_without_4f_moments_μB": {"Pr2": [0.04, -0.04], "Mn": [4.02, -4.02]}, "with_spin_orbit": {"sizes_of_spin_moments_without_4f_moments_μB": {"Mn": 4.02}}, "without_it_on_the_same_k_points": {"sizes_of_spin_moments_without_4f_moments_μB": {"Mn": 4.02}}, "list_of_orders": [{"order": "the ground state's order (spins opposed in none of the Mn–Mn pairs at 2.82 Å, all at 3.47 Å, none at 4.73 Å and all at 5.25 Å)", "energy_meV_per_magnetic_atom": -103}, {"order": "spins opposed in none of the Mn–Mn pairs at 2.82 Å, all at 3.47 Å, none at 4.73 Å and none at 5.25 Å", "energy_meV_per_magnetic_atom": -102}, {"order": "spins opposed in none of the Mn–Mn pairs at 2.82 Å, half at 3.47 Å, none at 4.73 Å and all at 5.25 Å", "energy_meV_per_magnetic_atom": -43}, {"order": "spins opposed in none of the Mn–Mn pairs at 2.82 Å, half at 3.47 Å, all at 4.73 Å and all at 5.25 Å", "energy_meV_per_magnetic_atom": -40}, {"order": "spins opposed in all of the Mn–Mn pairs at 2.82 Å, none at 3.47 Å, all at 4.73 Å and none at 5.25 Å", "energy_meV_per_magnetic_atom": -8.9}, {"order": "parallel spins", "energy_meV_per_magnetic_atom": 0}]}, "measured": ["The measured magnetic order is antiferromagnetic, by neutron diffraction, on a powder (Wawrzyńska and Szytuła, Materials Science-Poland, 2006). The calculation holds the 4f electrons of Pr in the core, and so leaves out their moments.", "A real order can be non-collinear, or repeat over a longer distance than any of the few arrangements that are calculated."], "ground_state": {"method": "r²SCAN", "program": "our DFT code", "energy_above_hull_meV_per_atom": 0}, "notes_on_the_results": {"notes": ["By their coarse meshes of k-points, the list's energies can be several meV off.", "Spins are parallel out to 2.81 Å, and opposed in all of the Mn–Mn pairs at 3.42 Å and in none at 4.64 Å. The spins form alternating (001) layers, 2.3 to 5.3 Å apart.", "This is the lowest state found from 17 collinear starts. The list's distances and energies, per Mn, are from rougher runs with fewer k-points, on the structure relaxed from parallel spins. With the two compared states relaxed and with the full k-points, this state lies 106 meV per Mn below parallel spins. The list leaves out further states, from −38 up."]}}